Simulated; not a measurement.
{"material": "amorphous SiO₂/largely crystalline HfO₂ with an oxide layer of 75% In and 25% Lu", "family": "dipole layers between amorphous silica and largely crystalline hafnia", "design": {"dopant": "In", "codopant": "Lu", "share": 25}, "added_cations_1e14_per_cm2": {"In": 5.44, "Lu": 1.81}, "method": "Learned potentials made this structure. NEP89 quenched the two films, and PET-MAD relaxed them, and then, with every mass set to 25 u, melted the middle of the stack at 5000 K, held it at 3200 K for 4.5 ps, cooled it to 1400 K in 9 ps and then to 100 K, and relaxed it. r²SCAN at 500 eV (PAW, Γ point, dipole correction) then relaxed it for up to 12 steps, towards 0.12 eV/Å. Atoms tagged 0 stayed where the potentials put them, and those tagged 2 moved as one body. The undoped stacks' and crystalline oxides' values were calculated beforehand in the DFT code, with the same PAW files. A threshold shift is the vacuum step of a blank, which is the same stack with a layer of HfO₂, less this stack's.", "check_against_measurements": "This method missed its check: for six elements, differences between mean shifts were 0.32 V off, where 0.25 was allowed and predicting no change gives 0.44. That supports a large change's direction, and not its size. The other quantities are unchecked. No measured shift was compared for In. No measured shift was compared for Lu.", "limits": "There is no silicon channel, gate metal or fixed charge, and the layer was put at the interface by hand. The potentials have no explicit long-range electrostatics. PET-MAD's energies favour large dipoles more than r²SCAN's do, so it probably exaggerates differences between layers. The slab's free faces can set its gap. The melt's height is fixed by an assumed volume for each oxide, which the added thickness mostly repeats.", "note": "This is one small glass. Its step scatters from glass to glass by 0.6 to 1.2 V, depending on the layer, so only the mean of many is a prediction. A state's shares are as the DFT code divides it among the atoms, and another division would give other shares.", "zero_of_the_shifts": "The blank only adds HfO₂ to HfO₂, which should shift nothing, yet its vacuum step lies 0.26 ± 0.05 V from that of the stack with no layer, for an unknown cause. So the zero of these shifts is unsure by about that much, and those from the blank were mostly more negative than the measured ones. This layer's mean shift is negative from the blank and positive from the stack with no layer, so the calculation doesn't show which way it moves a threshold.", "threshold_shift_of_all_cells_V": {"mean": -0.205, "standard_error": 0.072, "cells": 127, "mean_from_the_stack_with_no_layer": 0.057}, "r2SCAN": {"vacuum_step_hafnia_less_silica_eV": -0.647, "slab_gap_eV": 2.912, "highest_filled_state_shares": {"O": 0.94, "Si": 0.0, "Hf": 0.04, "In": 0.0, "Lu": 0.02}, "lowest_empty_state_shares": {"O": 0.55, "Si": 0.05, "Hf": 0.02, "In": 0.37, "Lu": 0.01}, "threshold_shift_V": -0.619, "largest_force_left_eV_per_angstrom": 0.072, "dopants": {"In": {"effective_coordination_number": 4.71, "oxygen_bond_angstrom": 2.135, "share_of_its_oxygens_on_Si": 0.43, "share_of_its_oxygens_on_Hf": 0.57}, "Lu": {"effective_coordination_number": 5.09, "oxygen_bond_angstrom": 2.191, "share_of_its_oxygens_on_Si": 0.36, "share_of_its_oxygens_on_Hf": 0.55}}, "Si_O_Si_bridges": 43, "oxygens_on_one_Si": 11, "O_O_bonds": 0}, "structure_from_the_learned_potentials": {"cell_angstrom": [10.5, 10.5, 29.0], "elements": "O O Si O O O O O O Si Si O Si Si Si O O O Si O O O Si O O O Si Si O O Si O O O Si O Si O O Si O O O O O Si O Si O Si Si O O Si Si Si O O O O O Si O O O O Si Si O O O O Hf O O Hf Hf O O Hf O O O Hf O O O O O O O O O Hf O O O Hf Hf O O Hf O Hf O O Hf O Hf O Hf O O O Hf O Hf Hf O O O O O Hf Hf O Hf Hf Hf Hf O O O O O O Hf O O O O Hf O O O In O O O In O Lu In O O O In In In Lu O O O O", "tags": "01111011100000101111101111100001011011100010001001100011011011101101010121122121111122211211222211222111122221212111122222112112111111221122222211111111111111111111", "positions_angstrom": [[4.499, 5.243, 8.244], [1.785, 2.165, 9.873], [3.788, 3.562, 12.116], [6.867, 0.809, 13.966], [1.707, 7.598, 10.039], [5.368, 9.921, 8.074], [5.156, 2.532, 11.969], [0.267, 8.799, 11.863], [9.546, 5.957, 11.243], [0.792, 3.009, 8.895], [7.914, 2.068, 6.62], [8.447, 5.785, 8.754], [2.76, 0.124, 5.88], [0.438, 2.083, 6.11], [8.71, 6.703, 10.086], [2.792, 8.955, 5.466], [4.696, 5.822, 15.269], [9.599, 8.017, 9.593], [1.503, 8.845, 12.972], [9.101, 8.369, 16.227], [0.858, 10.118, 9.761], [0.823, 3.657, 5.725], [3.191, 7.942, 10.651], [6.093, 1.394, 10.022], [7.338, 7.242, 10.823], [7.857, 2.766, 11.321], [1.171, 0.911, 10.717], [3.788, 9.513, 8.267], [1.086, 4.467, 8.176], [6.609, 2.054, 5.615], [2.963, 7.455, 6.297], [4.211, 6.666, 10.434], [4.731, 3.863, 5.99], [5.955, 4.303, 10.193], [4.532, 5.153, 9.859], [4.02, 1.155, 5.461], [3.437, 5.55, 16.246], [1.416, 1.893, 14.756], [5.904, 9.163, 11.876], [8.201, 5.135, 7.297], [9.337, 1.757, 5.867], [6.716, 5.608, 6.728], [0.981, 7.663, 13.918], [8.079, 3.522, 7.324], [2.84, 0.066, 7.499], [6.01, 0.874, 8.49], [3.476, 4.159, 10.622], [5.057, 2.26, 6.148], [9.622, 5.495, 6.526], [9.529, 2.812, 11.415], [6.344, 2.836, 10.802], [3.342, 8.028, 7.774], [1.396, 0.926, 5.42], [5.08, 5.308, 6.715], [2.278, 1.205, 13.464], [5.493, 5.45, 13.875], [7.493, 1.018, 7.811], [2.899, 8.381, 12.214], [7.489, 4.752, 17.845], [1.676, 6.366, 6.314], [4.287, 4.791, 12.99], [6.779, 7.865, 12.242], [10.031, 3.345, 9.922], [4.261, 6.503, 5.917], [3.674, 9.314, 9.885], [1.474, 10.201, 13.882], [0.707, 5.04, 6.664], [0.446, 8.616, 10.242], [0.707, 1.94, 7.692], [10.259, 1.331, 11.429], [5.08, 1.998, 7.761], [2.588, 2.802, 12.831], [9.187, 4.546, 22.041], [5.67, 10.064, 19.84], [9.144, 10.054, 19.997], [3.935, 1.959, 23.147], [7.435, 1.96, 23.149], [2.609, 6.871, 16.681], [5.684, 5.908, 23.522], [2.452, 8.627, 18.128], [0.462, 7.745, 18.086], [4.355, 7.71, 18.498], [9.189, 7.24, 19.701], [9.072, 8.734, 18.282], [0.431, 8.682, 21.765], [9.188, 3.104, 23.571], [3.935, 8.682, 21.762], [9.241, 0.577, 15.212], [3.929, 2.254, 17.636], [3.939, 5.96, 21.563], [10.146, 5.68, 14.768], [1.656, 9.341, 16.373], [7.429, 8.681, 21.764], [9.18, 9.794, 22.048], [7.433, 5.962, 21.563], [9.18, 0.66, 23.521], [0.354, 4.893, 17.867], [0.447, 6.17, 19.449], [5.683, 9.798, 22.051], [7.44, 3.432, 21.755], [2.184, 3.101, 23.565], [0.447, 0.939, 19.428], [3.964, 10.199, 17.746], [5.837, 3.389, 17.877], [9.194, 4.741, 19.876], [0.435, 5.962, 21.562], [5.688, 4.548, 22.04], [5.684, 0.663, 23.528], [0.432, 7.205, 23.151], [9.328, 2.123, 19.559], [3.934, 7.206, 23.151], [2.35, 4.383, 15.857], [9.179, 8.35, 23.576], [5.679, 5.048, 19.848], [9.249, 3.496, 17.938], [2.209, 7.243, 19.7], [7.566, 5.975, 19.444], [0.433, 1.959, 23.145], [2.183, 5.906, 23.518], [3.937, 3.43, 21.753], [2.183, 0.659, 23.518], [0.431, 0.711, 21.562], [4.113, 4.941, 17.671], [7.538, 1.001, 19.455], [7.43, 7.206, 23.152], [7.127, 7.599, 18.324], [0.481, 0.474, 16.032], [2.183, 9.793, 22.046], [5.796, 9.067, 17.998], [3.827, 6.019, 19.485], [5.87, 2.67, 15.974], [7.554, 2.276, 17.861], [2.234, 4.747, 19.815], [2.182, 2.046, 19.6], [3.941, 0.711, 21.564], [2.183, 8.349, 23.574], [3.901, 0.999, 19.394], [0.578, 2.105, 17.502], [7.431, 0.712, 21.565], [0.435, 3.431, 21.751], [5.68, 8.353, 23.58], [2.187, 4.545, 22.04], [9.184, 5.908, 23.52], [5.686, 3.106, 23.566], [6.756, 4.496, 14.012], [5.361, 0.388, 12.691], [9.782, 3.446, 12.876], [2.284, 0.596, 11.856], [3.817, 0.82, 14.054], [4.724, 0.923, 15.982], [5.674, 2.137, 19.512], [0.515, 7.273, 15.966], [0.461, 3.793, 14.673], [7.55, 10.147, 17.983], [5.872, 6.82, 13.085], [2.197, 9.992, 19.739], [9.675, 6.734, 13.1], [2.139, 3.481, 17.933], [7.809, 9.609, 15.008], [7.667, 2.722, 14.699], [9.296, 3.325, 15.919], [5.875, 9.601, 15.997], [10.378, 10.302, 17.892], [8.064, 8.188, 13.262]]}, "structure_after_r2SCAN": {"cell_angstrom": [10.5, 10.5, 29.0], "elements": "O O Si O O O O O O Si Si O Si Si Si O O O Si O O O Si O O O Si Si O O Si O O O Si O Si O O Si O O O O O Si O Si O Si Si O O Si Si Si O O O O O Si O O O O Si Si O O O O Hf O O Hf Hf O O Hf O O O Hf O O O O O O O O O Hf O O O Hf Hf O O Hf O Hf O O Hf O Hf O Hf O O O Hf O Hf Hf O O O O O Hf Hf O Hf Hf Hf Hf O O O O O O Hf O O O O Hf O O O In O O O In O Lu In O O O In In In Lu O O O O", "tags": "01111011100000101111101111100001011011100010001001100011011011101101010121122121111122211211222211222111122221212111122222112112111111221122222211111111111111111111", "positions_angstrom": [[4.499, 5.243, 8.244], [1.791, 2.15, 9.851], [3.826, 3.51, 12.073], [7.03, 0.663, 13.829], [1.781, 7.54, 9.984], [5.368, 9.921, 8.074], [5.203, 2.511, 11.94], [0.374, 8.807, 11.778], [9.633, 5.901, 11.189], [0.792, 3.009, 8.895], [7.914, 2.068, 6.62], [8.447, 5.785, 8.754], [2.76, 0.124, 5.88], [0.438, 2.083, 6.11], [8.791, 6.674, 10.06], [2.792, 8.955, 5.466], [4.952, 5.637, 15.192], [9.678, 7.972, 9.544], [1.58, 8.703, 12.893], [9.311, 8.053, 16.028], [0.935, 10.063, 9.633], [0.823, 3.657, 5.725], [3.26, 7.885, 10.611], [6.083, 1.354, 10.025], [7.4, 7.176, 10.742], [7.875, 2.676, 11.263], [1.19, 0.841, 10.625], [3.788, 9.513, 8.267], [1.086, 4.467, 8.176], [6.609, 2.054, 5.615], [2.963, 7.455, 6.297], [4.293, 6.631, 10.413], [4.731, 3.863, 5.99], [5.996, 4.274, 10.152], [4.571, 5.12, 9.846], [4.02, 1.155, 5.461], [3.671, 5.248, 16.094], [1.574, 1.692, 14.668], [5.977, 9.063, 11.762], [8.201, 5.135, 7.297], [9.337, 1.757, 5.867], [6.716, 5.608, 6.728], [1.006, 7.5, 13.772], [8.079, 3.522, 7.324], [2.84, 0.066, 7.499], [6.01, 0.874, 8.49], [3.51, 4.117, 10.582], [5.057, 2.26, 6.148], [9.622, 5.495, 6.526], [9.536, 2.692, 11.347], [6.363, 2.817, 10.776], [3.342, 8.028, 7.774], [1.396, 0.926, 5.42], [5.08, 5.308, 6.715], [2.422, 1.063, 13.365], [5.626, 5.335, 13.735], [7.493, 1.018, 7.811], [2.989, 8.265, 12.175], [7.725, 4.428, 17.632], [1.676, 6.366, 6.314], [4.328, 4.743, 12.936], [6.848, 7.778, 12.154], [10.026, 3.327, 9.9], [4.261, 6.503, 5.917], [3.709, 9.289, 9.88], [1.669, 10.028, 13.827], [0.707, 5.04, 6.664], [0.53, 8.575, 10.172], [0.707, 1.94, 7.692], [10.237, 1.211, 11.27], [5.08, 1.998, 7.761], [2.645, 2.704, 12.762], [9.424, 4.134, 21.822], [5.912, 9.677, 19.625], [9.363, 9.666, 19.782], [4.172, 1.547, 22.928], [7.672, 1.548, 22.93], [2.818, 6.544, 16.541], [5.921, 5.496, 23.303], [2.692, 8.288, 17.947], [0.683, 7.436, 17.938], [4.599, 7.356, 18.316], [9.412, 6.863, 19.499], [9.285, 8.381, 18.088], [0.668, 8.27, 21.546], [9.425, 2.691, 23.352], [4.172, 8.269, 21.543], [9.494, 0.271, 14.995], [4.168, 1.921, 17.439], [4.176, 5.548, 21.344], [10.327, 5.42, 14.643], [1.88, 9.0, 16.209], [7.666, 8.268, 21.545], [9.417, 9.382, 21.829], [7.67, 5.549, 21.344], [9.418, 0.248, 23.302], [0.575, 4.574, 17.636], [0.675, 5.815, 19.241], [5.92, 9.386, 21.832], [7.677, 3.019, 21.536], [2.421, 2.689, 23.346], [0.677, 0.573, 19.228], [4.187, 9.86, 17.561], [6.079, 3.083, 17.731], [9.423, 4.363, 19.655], [0.672, 5.55, 21.343], [5.925, 4.136, 21.821], [5.921, 0.251, 23.309], [0.669, 6.793, 22.932], [9.559, 1.741, 19.382], [4.171, 6.794, 22.932], [2.603, 4.093, 15.654], [9.416, 7.937, 23.357], [5.916, 4.647, 19.622], [9.47, 3.14, 17.771], [2.443, 6.871, 19.502], [7.794, 5.624, 19.231], [0.67, 1.546, 22.926], [2.42, 5.494, 23.299], [4.174, 3.018, 21.534], [2.42, 0.247, 23.299], [0.668, 0.299, 21.343], [4.343, 4.6, 17.487], [7.762, 0.63, 19.254], [7.667, 6.793, 22.933], [7.351, 7.266, 18.139], [0.705, 0.147, 15.844], [2.42, 9.381, 21.827], [6.012, 8.723, 17.782], [4.056, 5.665, 19.287], [6.11, 2.482, 15.791], [7.771, 1.947, 17.71], [2.468, 4.372, 19.592], [2.415, 1.672, 19.387], [4.178, 0.299, 21.345], [2.42, 7.937, 23.355], [4.133, 0.637, 19.205], [0.791, 1.783, 17.323], [7.668, 0.299, 21.346], [0.672, 3.019, 21.532], [5.917, 7.94, 23.361], [2.424, 4.133, 21.821], [9.421, 5.496, 23.301], [5.923, 2.693, 23.347], [6.894, 4.377, 13.732], [5.529, 0.322, 12.532], [9.782, 3.235, 12.843], [2.289, 0.516, 11.765], [3.98, 0.698, 13.885], [4.986, 0.698, 15.792], [5.888, 1.761, 19.327], [0.74, 6.966, 15.83], [0.633, 3.554, 14.583], [7.767, 9.812, 17.744], [5.939, 6.73, 12.978], [2.422, 9.617, 19.557], [9.679, 6.543, 13.096], [2.372, 3.135, 17.722], [7.992, 9.41, 14.898], [7.859, 2.603, 14.422], [9.454, 3.035, 15.756], [6.059, 9.346, 15.789], [10.574, 9.977, 17.68], [8.148, 8.052, 13.158]]}, "run_times": ["melt and quench of 2 cells with the learned potential PET-MAD, 64 runs (164 atoms): 2,206 to 5,253 s each on 4 vCPUs (AMD EPYC, Intel Xeon).", "r²SCAN relaxation, 128 runs (164 atoms): 121 to 874 s each on 16 vCPUs (AMD EPYC, Intel Xeon).", "HSE06 single point, 4 runs (164 atoms): 380 to 559 s each on 16 vCPUs (AMD EPYC)."]}